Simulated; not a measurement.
{"formula": "K5UO6", "space_group": "C2/m", "property": "effective masses", "method": {"name": "r²SCAN without spin–orbit coupling or phonons, as the bare bands' conductivity masses, averaged over each edge's carriers at 300 K", "program": "The DFT code and BoltzTraP2 26.3.1"}, "notes": ["A carrier's mass is the harmonic mean over directions.", "The distance to the next band is the least at one k-point, among the states within 0.1 eV of the edge.", "The moments are held in their order, which a real crystal may have lost at 300 K. Another order, even of nearly the same energy, can halve or double a heavy mass.", "Values are capped at 50 mₑ. A heavier mass is only rough, and the interpolation's noise can make it far too light.", "In reality an actinide's 5f bands are much changed by spin–orbit coupling and by correlation, which are left out, so the figures for any edge that is made of them are only a rough guide.", "The remaining notes are on the crystal's structure and ground state.", "By the formula's charges, its anions' p bands have holes, which r²SCAN tends to spread too far. A real crystal would probably trap those, on single anions or between two, and so have a wider gap.", "r²SCAN can choose the wrong magnetic order, or give one to a crystal that really has none."], "caution": "Some of these results are doubtful; see the notes after them.", "structure": {"cell": {"a": 6.481, "b": 11.09, "c": 6.465, "beta": 110.1}, "sites": [["K", "2a", 0, 0, 0], ["K", "4g", 0, 0.329, 0], ["K", "4h", 0, 0.1659, 0.5], ["U", "2d", 0, 0.5, 0.5], ["O", "4i", 0.3151, 0, 0.7018], ["O", "8j", 0.1972, 0.3703, 0.7066]], "relaxed_in": "r²SCAN", "starting_structure": "a calculated one from the Alexandria database"}, "values": {"electron_mass_mₑ": "over 50", "electron_masses_by_direction_mₑ": {"along a": 25, "normal to the ab plane": "over 50", "along b": "over 50"}, "electron_density_of_states_mass_mₑ": 20, "effective_density_of_conduction_states_at_300_K_per_cm3": 2.2e+21, "distance_to_the_next_conduction_band_of_its_spin_eV": 2.28, "hole_mass_mₑ": 33, "hole_masses_by_direction_mₑ": {"at 6° from the normal to the ab plane": 22, "along b": 28, "at 6° from a": "over 50"}, "hole_density_of_states_mass_mₑ": 16, "effective_density_of_valence_states_at_300_K_per_cm3": 1.6e+21, "distance_to_the_next_valence_band_of_its_spin_eV": 0.0}, "ground_state": {"method": "r²SCAN", "program": "dft", "energy_above_hull_meV_per_atom": 40, "magnetic_order": "antiferromagnetic", "kind_of_order_is_decided_in_this_method": false}, "notes_on_the_results": {"notes": ["Electrons: 25.4 mₑ along a, 920 normal to the ab plane and 1700 along b, with a harmonic mean of 73. Their density-of-states mass, with all bands and valleys, is 19.8 mₑ. At the edge's own wavevector, the next band of its spin lies 2.31 eV higher. Among the states within 0.1 eV of the edge, that vertical distance falls to about 2.28 eV.", "Holes: 21.7 mₑ at 6° from the normal to the ab plane, 28.5 along b and 99 at 6° from a, with a harmonic mean of 32.9. Their density-of-states mass, with all bands and valleys, is 15.7 mₑ. At the edge's own wavevector, the next band of its spin lies 0.05 eV lower. Among the states within 0.1 eV of the edge, that vertical distance falls to zero.", "The gap of these bands, 0.32 eV, is well under HSE06's, 1.12, so their edges may be other states than the real ones, or have other shapes.", "The magnetic cell is twice as large as the crystal's primitive cell. That folds the bands, so the next band can be the same one, brought from another wavevector.", "The remaining notes are on the crystal's structure and ground state.", "The magnetic order is undecided, since the lowest states are too close to rank with confidence. Each spin is spread over several atoms or lies between them. The spin density's absolute value adds up to 1.22 μB per formula unit, and the moments within atomic spheres, without their signs, to 0.88. The state that counts as parallel spins has a net moment of 1.00 μB per formula unit."], "on_the_method": {"known_error": "We have no test on magnets or on bands as narrow as its electrons' and holes', whose masses depend strongly on the functional, and whose real carriers often hop as small polarons."}}, "run_times": {"this_property": ["r²SCAN single point with band energies, 3 runs (24 atoms, 96 k-points, spin-polarised): from 2.5 min (bands at 1 k-point) to 3.4 min (bands at 49 k-points) on 4 vCPUs (Intel Xeon), summing to 8.5 min.", "r²SCAN single point with band energies, 2 runs (24 atoms, 96 k-points, bands at 320 k-points, spin-polarised): 1.9 to 3.7 min each on 16 vCPUs (Intel Xeon).", "BoltzTraP2, band interpolation and Boltzmann transport (24 atoms, 20 bands, 53 irreducible k-points): 9 s on 4 vCPUs (AMD EPYC).", "Together these used 2.1 vCPU-hours."]}}